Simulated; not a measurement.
{"formula": "Ti2RhIr", "space_group": "Fm-3m", "property": "Mössbauer parameters", "of": {"nucleus": "193Ir"}, "method": {"name": "r²SCAN", "program": "dft", "known_error": "These runs use the DFT code's usual PAW data, as the ground state did."}, "notes": ["The hyperfine field rests on the calculated magnetic order, leaves out its orbital and dipolar parts, which can be as large, and isn't given as a value. It has hardly been tested at this nucleus, and may be several times off.", "Spin–orbit coupling is left out, which can move the gradients at and beside Ir. In our tests it moved some heavy elements' by next to nothing, and Bi's in Bi₂Se₃ by over half.", "The gradients are those of the magnetic state, whose order, uneven filling of the orbitals or slight distortion can give a site a gradient or an asymmetry that the structure's symmetry forbids.", "The remaining notes are on the crystal's structure and ground state.", "The magnetic orders were compared without spin–orbit coupling, which is strong on Rh, and can change which is lowest."], "caution": "The crystal's structure or ground state is in some doubt; see the notes after the results.", "structure": {"cell": {"a": 6.194}, "sites": [["Ti", "8c", 0.25, 0.25, 0.25], ["Rh", "4a", 0, 0, 0], ["Ir", "4b", 0.5, 0.5, 0.5]], "relaxed_in": "r²SCAN", "starting_structure": "a calculated one from the Materials Project"}, "values": {"sites": {"Ir": {"isomer_shift_mm_per_s": 1.95, "quadrupole_splitting_mm_per_s": -0.03, "contact_hyperfine_field_T": null}}}, "ground_state": {"method": "r²SCAN", "program": "dft", "energy_above_hull_meV_per_atom": 52, "magnetic_order": "antiferromagnetic", "kind_of_order_is_decided_in_this_method": false}, "notes_on_the_results": {"notes": ["The parameters are for atoms at rest. Velocities are for the γ ray of 73 keV. The splitting has the sign of eQVzz, for the ground level's tabulated quadrupole moment Q of +751 mb (Stone, IAEA, INDC(NDS)-0833, 2021).", "At Ir, a coarser mesh of k-points changes the quadrupole splitting by 0.01 mm/s.", "So its gradient, in 10²¹ V/m², isn't given as a value: Vzz = −0.174 along ⟨111⟩ (towards a neighbouring Ti) and η = 0.", "At Ir the calculation gives a contact hyperfine field of zero.", "By Löwdin's projections in the DFT code, Ir's d orbitals hold 7.99 electrons, and dxy + dx²−y² − (dxz + dyz)/2 − dz² is 0.00, with z along the axis of Vzz. These counts move charge from anions to cations, so they compare only between sites with like neighbours, and to about 0.03 electron. A positive imbalance makes Vzz more positive, but uneven p orbitals, which aren't counted, often outweigh it.", "The isomer shift is against Ir metal, from the density at the nucleus by a straight line that is fitted to the measured shifts of 7 sites. So few sites make the known error itself unsure, and five of them are complex ions, which we calculated in salts of our own choice.", "The structure's symmetry would allow no gradient at Ir, but the magnetic order, or a distortion too slight to be shown, breaks that symmetry.", "The remaining notes are on the crystal's structure and ground state.", "The crystal lies 52 meV per atom above another structure of this formula, one built by analogy with a form of Hf₂RhIr, in space group Cmcm.", "The magnetic order is undecided, since the lowest states are too close to rank with confidence. DFT often gives a metal weak moments that the real one lacks, so this one's may not be real."]}, "run_times": {"this_property": ["r²SCAN single point with electric field gradients (8 atoms, 4,000 k-points, spin-polarised): 63 s on 16 vCPUs (Intel Xeon).", "r²SCAN single point with electric field gradients on a coarser k-mesh as a check (8 atoms, 1,728 k-points, spin-polarised): 2.9 min on 4 vCPUs (Intel Xeon).", "r²SCAN single point (8 atoms, 2,048 k-points, spin-polarised): 46 s on 16 vCPUs (Intel Xeon).", "Together these used 41 vCPU-minutes."]}}